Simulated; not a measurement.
{"formula": "NbV2Rh3", "space_group": "P4/mmm", "property": "relaxed structure and formation energy", "method": {"name": "r²SCAN", "program": "dft", "known_error": "On magnetic metals in our tests, it missed measured formation enthalpies by 0.08 eV per atom and volumes by 2% on average. Its competing phases and elements may have used any of our builds. Put on one zero, their energies agreed within 0.13 meV per atom in nine of ten, but about one magnetic run in fifty ended in another state."}, "notes": ["A learned potential took the relaxation's first steps, and DFT finished it. No distortion of lower symmetry was looked for, except any that an order of spins or orbitals brings, so the crystal may be unstable against one.", "The hull is built from a list of measured and predicted phases of these elements, in the same method. Most of those were relaxed by a learned potential and then loosely by DFT, which in a few left the potential's cell as it was.", "In our tests the cohesive energies of 22 transition metals missed by 0.4 eV per atom on average, and a compound carries its elements' errors in proportion.", "The states at the Fermi level are averaged over about 0.1 eV.", "A label such as Rh1 counts that element's sites, in the structure's order.", "The formation energy is relative to bcc Nb, bcc V and fcc Rh.", "Our list of phases has no other structure of this formula, so none was compared.", "r²SCAN can give a metal moments that are too large, or that the real one lacks, and can choose the wrong order."], "values": {"formation_energy_eV_per_atom": -0.428, "energy_above_hull_meV_per_atom": 43, "cohesive_energy_eV_per_atom": 5.78, "band_gap_eV": 0.0, "states_at_fermi_level_per_eV_per_atom": 0.73, "unenhanced_sommerfeld_coefficient_mJ_per_K2_per_mol_of_atoms": 1.72, "density_g_per_cm3": 9.76, "volume_Å3_per_atom": 14.28, "magnetic_order": "antiferromagnetic", "kind_of_order_is_decided_in_this_method": true, "net_moment_μB_per_formula_unit": 0.0, "dimensions_of_bonding": 3, "is_polar": false, "nearest_neighbours_Å": {"V–Rh": 2.59, "Nb–Nb": 2.8}, "neighbours": {"Nb": "4 Nb at 2.80 Å and 8 Rh at 2.83 Å [cuboctahedron]", "V": "8 Rh (4 at 2.59 and 4 at 2.66 Å) and 4 V at 2.80 Å [cuboctahedron]", "Rh1": "8 V at 2.66 Å and 4 Rh at 2.80 Å [cuboctahedron]", "Rh2": "4 V at 2.59 Å, 4 Rh at 2.80 Å and 4 Nb at 2.83 Å [cuboctahedron]"}, "shortest_distances_of_other_pairs_Å": {"Nb–V": 3.71}, "lowest_mixture_of_other_formulas": [{"formula": "NbRh3", "space_group": "P6_3/mmc", "share_of_atoms": 0.444, "formation_energy_eV_per_atom": -0.582, "structure_is_from": "the Materials Project"}, {"formula": "V3Rh", "space_group": "Pm-3n", "share_of_atoms": 0.444, "formation_energy_eV_per_atom": -0.365, "structure_is_from": "the Materials Project"}, {"formula": "NbRh", "space_group": "P4/mmm", "share_of_atoms": 0.111, "formation_energy_eV_per_atom": -0.452, "structure_is_from": "the Materials Project"}], "energy_above_that_mixture_meV_per_atom": 43}, "structure": {"cell": {"a": 2.795, "c": 10.97}, "sites": [["Nb", "1a", 0, 0, 0], ["V", "2g", 0, 0, 0.338], ["Rh", "1d", 0.5, 0.5, 0.5], ["Rh", "2h", 0.5, 0.5, 0.1853]], "relaxed_in": "r²SCAN", "before_relaxation": {"source": "a calculated one from the Alexandria database", "space_group": "P4/mmm", "cell": {"a": 2.792, "c": 11.155}, "sites": [["Nb", "1a", 0, 0, 0], ["V", "2g", 0, 0, 0.3386], ["Rh", "1d", 0.5, 0.5, 0.5], ["Rh", "2h", 0.5, 0.5, 0.1841]]}}, "run_times": {"relaxation_and_ground_state": ["The learned potential PET-OMat, first guess at the structure, which DFT may not use (6 atoms): 10 s on 4 vCPUs (AMD EPYC).", "r²SCAN single point, 8 runs: from 7 s (6 atoms, 512 k-points, light settings) to 26 s (6 atoms, 1,600 k-points, spin-polarised) on 4 vCPUs (AMD EPYC), summing to 2.1 min.", "r²SCAN single point, 9 runs (spin-polarised): from 10 s (12 atoms, 256 k-points, light settings) to 62 s (24 atoms, 400 k-points) on 16 vCPUs (AMD EPYC), summing to 3.1 min.", "r²SCAN relaxation, 8 runs (spin-polarised): from 8 s (6 atoms, 484 k-points, 5 steps) to 1.7 min (24 atoms, 400 k-points, 5 steps) on 16 vCPUs (AMD EPYC), summing to 4.9 min.", "r²SCAN single point, 4 runs (12 atoms, 256 k-points, spin-polarised, light settings): 2.7 to 3.1 min each on 4 vCPUs (AMD EPYC), summing to 11 min.", "r²SCAN single point with band energies (12 atoms, 800 k-points, bands at 147 k-points, spin-polarised): 31 s on 16 vCPUs (AMD EPYC).", "Together these used 3.2 vCPU-hours."]}}